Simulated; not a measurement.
{"formula": "K3AgCo2Br8", "space_group": "P-3m1", "property": "relaxed structure and formation energy", "method": {"name": "r²SCAN+U+rVV10 (U = 2.3 eV on Co)", "program": "dft", "known_error": "On oxides and halides with a U in our tests, it missed measured formation enthalpies by 0.03 eV per atom and volumes by 2% on average. Its competing phases and elements may have used any of our builds. Put on one zero, their energies agreed within 0.13 meV per atom in nine of ten, but about one magnetic run in fifty ended in another state."}, "notes": ["A learned potential took the relaxation's first steps, and DFT finished it. No distortion of lower symmetry was looked for, except any that an order of spins or orbitals brings, so the crystal may be unstable against one.", "The hull is built from a list of measured and predicted phases of these elements, in the same method. Most of those were relaxed by a learned potential and then loosely by DFT, which in a few left the potential's cell as it was.", "The energies of the metals with a U, and of O₂, F₂ and Cl₂, each have a shift that is fitted to measured formation enthalpies.", "A label such as K1 counts that element's sites, in the structure's order.", "The formation energy is relative to bcc K, fcc Ag, Co's fitted energy and solid Br₂.", "Our list of phases has no other structure of this formula, so none was compared.", "Its gap is called direct or indirect in the zone of the magnetic cell, which is twice as large as the crystal's primitive cell and folds its bands.", "In our tests on five chlorides and bromides, the gap in r²SCAN with a U was up to 1.5 eV too narrow.", "r²SCAN+U+rVV10 can choose the wrong magnetic order, or give one to a crystal that really has none."], "caution": "Some of these results are doubtful; see the notes after them.", "structure": {"cell": {"a": 7.504, "c": 9.203}, "sites": [["K", "1a", 0, 0, 0], ["K", "2d", "1/3", "2/3", 0.3983], ["Ag", "1b", 0, 0, 0.5], ["Co", "2d", "1/3", "2/3", 0.8054], ["Br", "2d", "1/3", "2/3", 0.0607], ["Br", "6i", 0.1648, 0.8352, 0.6949]], "relaxed_in": "r²SCAN+U+rVV10 (U = 2.3 eV on Co)", "before_relaxation": {"source": "a calculated one from the Alexandria database", "space_group": "P-3m1", "cell": {"a": 7.67, "c": 9.344}, "sites": [["K", "1a", 0, 0, 0], ["K", "2d", "1/3", "2/3", 0.3853], ["Ag", "1b", 0, 0, 0.5], ["Co", "2d", "1/3", "2/3", 0.7936], ["Br", "2d", "1/3", "2/3", 0.0437], ["Br", "6i", 0.1664, 0.8336, 0.6928]]}}, "values": {"formation_energy_eV_per_atom": -1.147, "energy_above_hull_meV_per_atom": 62, "band_gap_eV": 2.51, "gap_is_direct": false, "least_direct_gap_eV": 2.52, "density_g_per_cm3": 3.63, "volume_Å3_per_atom": 32.06, "magnetic_order": "antiferromagnetic", "kind_of_order_is_decided_in_this_method": true, "net_moment_μB_per_formula_unit": 0.0, "dimensions_of_bonding": 3, "is_polar": false, "nearest_neighbours_Å": {"Co–Br": 2.35, "Ag–Br": 2.79, "K–Br": 3.11}, "neighbours": {"K1": "6 Br at 3.53 Å", "K2": "10 Br (1 at 3.11, 3 at 3.50 and 6 at 3.85 Å) and 1 Co at 3.75 Å", "Ag": "6 Br at 2.79 Å [AgBr₆ octahedron, angles 83 to 97°]", "Co": "4 Br (1 at 2.35 and 3 at 2.41 Å) [CoBr₄ tetrahedron, angles 104 to 115°]", "Br1": "1 Co at 2.35 Å and 1 K at 3.11 Å", "Br2": "1 Co at 2.41 Å, 1 Ag at 2.79 Å (Co–Br–Ag 165°) and 4 K (1 at 3.50, 1 at 3.53 and 2 at 3.85 Å)"}, "lowest_mixture_of_other_formulas": [{"formula": "K2CoBr4", "space_group": "P2_1/m", "share_of_atoms": 0.5, "formation_energy_eV_per_atom": -1.43, "structure_is_by_analogy": true}, {"formula": "KCoBr3", "space_group": "Pnma", "share_of_atoms": 0.357, "formation_energy_eV_per_atom": -1.208, "structure_is_by_analogy": true}, {"formula": "AgBr", "space_group": "Fm-3m", "share_of_atoms": 0.143, "formation_energy_eV_per_atom": -0.436, "structure_is_from": "the Materials Project"}], "energy_above_that_mixture_meV_per_atom": 62}, "notes_on_the_results": {"notes": ["Through its 6 Br, Ag shares corners with 6 Co. Through its 4 Br, Co shares corners with 3 Ag. That count leaves out K.", "Occupations of the d shells' natural orbitals, out of 1 for each spin, with U = 2.3 eV on Co: Co, majority 1.00 × 5 and minority 0.99 × 2, 0.12 × 3.", "The electrons with a U may settle in several states, and this is the lowest that a search found in this cell."]}, "run_times": {"relaxation_and_ground_state": ["The learned potential PET-OMat, first guess at the structure, which DFT may not use (14 atoms): 6 s on 4 vCPUs (AMD EPYC).", "r²SCAN+U+rVV10 single point, 10 runs: from 18 s (14 atoms, 18 k-points, light settings) to 43 s (28 atoms, 9 k-points, spin-polarised, light settings) on 4 vCPUs (Intel Xeon), summing to 5.0 min.", "r²SCAN+U+rVV10 single point, 9 runs (spin-polarised): from 14 s (28 atoms, 9 k-points, light settings) to 58 s (28 atoms, 72 k-points) on 16 vCPUs (Intel Xeon), summing to 3.7 min.", "r²SCAN+U+rVV10 search for the lowest filling of the orbitals, 2 runs (spin-polarised, light settings): 88 s (28 atoms, 4 k-points) and 2.7 min (14 atoms, 9 k-points) on 4 vCPUs (Intel Xeon).", "r²SCAN+U+rVV10 relaxation (14 atoms, 18 k-points, spin-polarised, 6 steps): 12 s on 16 vCPUs (Intel Xeon).", "r²SCAN+U+rVV10 single point with band energies, 2 runs (28 atoms, 72 k-points, spin-polarised): 41 s (bands at 50 k-points) and 54 s (bands at 12 k-points) on 16 vCPUs.", "Together these used 2.1 vCPU-hours."]}}